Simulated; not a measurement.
{"formula": "PtCu5", "space_group": "C2/m", "property": "relaxed structure and formation energy", "method": {"name": "r²SCAN", "program": "dft", "known_error": "On alloys and other crystals with few anions or none in our tests, it missed measured formation enthalpies by 0.05 eV per atom and volumes by 1.5% on average. Its competing phases and elements may have used any of our builds. Put on one zero, their energies agreed within 0.13 meV per atom in nine of ten, but about one magnetic run in fifty ended in another state."}, "notes": ["A learned potential took the relaxation's first steps, and DFT finished it. No distortion of lower symmetry was looked for, except any that an order of spins or orbitals brings, so the crystal may be unstable against one.", "The values with spin–orbit coupling rest on a further run, with no atom moved. All the others leave it out.", "The hull is built from a list of measured and predicted phases of these elements, in the same method. Most of those were relaxed by a learned potential and then loosely by DFT, which in a few left the potential's cell as it was.", "In our tests the cohesive energies of 22 transition metals missed by 0.4 eV per atom on average, and a compound carries its elements' errors in proportion.", "The states at the Fermi level are averaged over about 0.1 eV.", "A label such as Cu1 counts that element's sites, in the structure's order.", "The formation energy is relative to fcc Pt and fcc Cu."], "values": {"formation_energy_eV_per_atom": -0.101, "energy_above_hull_meV_per_atom": 10, "cohesive_energy_eV_per_atom": 4.29, "band_gap_eV": 0.0, "states_at_fermi_level_per_eV_per_atom": 0.3, "unenhanced_sommerfeld_coefficient_mJ_per_K2_per_mol_of_atoms": 0.71, "density_g_per_cm3": 11.65, "volume_Å3_per_atom": 12.18, "magnetic_order": "none", "formation_energy_with_spin_orbit_eV_per_atom": -0.094, "band_gap_with_spin_orbit_eV": 0.0, "states_at_fermi_level_with_spin_orbit_per_eV_per_atom": 0.31, "dimensions_of_bonding": 3, "is_polar": false, "nearest_neighbours_Å": {"Cu–Cu": 2.52, "Pt–Cu": 2.58}, "neighbours": {"Pt": "12 Cu (4 at 2.58, 4 at 2.60 and 4 at 2.62 Å) [cuboctahedron]", "Cu1": "10 Cu (2 at 2.54, 4 at 2.57 and 4 at 2.58 Å) and 2 Pt at 2.58 Å [cuboctahedron]", "Cu2": "10 Cu at 2.52 to 2.64 Å and 2 Pt at 2.62 Å [cuboctahedron]", "Cu3": "9 Cu at 2.52 to 2.64 Å and 3 Pt (1 at 2.58 and 2 at 2.60 Å) [cuboctahedron]"}, "shortest_distances_of_other_pairs_Å": {"Pt–Pt": 3.67}, "lowest_mixture_of_other_formulas": [{"formula": "PtCu7", "space_group": "Fm-3m", "share_of_atoms": 0.667, "formation_energy_eV_per_atom": -0.088, "structure_is_from": "Alexandria"}, {"formula": "PtCu3", "space_group": "Pm-3m", "share_of_atoms": 0.333, "formation_energy_eV_per_atom": -0.158, "structure_is_from": "the Materials Project"}], "energy_above_that_mixture_meV_per_atom": 10}, "structure": {"cell": {"a": 8.102, "b": 3.674, "c": 5.164, "beta": 108.05}, "sites": [["Pt", "2a", 0, 0, 0], ["Cu", "2c", 0, 0, 0.5], ["Cu", "4i", 0.3295, 0, 0.6606], ["Cu", "4i", 0.3346, 0, 0.1751]], "relaxed_in": "r²SCAN", "before_relaxation": {"source": "a calculated one from the Alexandria database", "space_group": "C2/m", "cell": {"a": 8.223, "b": 3.766, "c": 5.167, "beta": 108.59}, "sites": [["Pt", "2a", 0, 0, 0], ["Cu", "2c", 0, 0, 0.5], ["Cu", "4i", 0.3295, 0, 0.662], ["Cu", "4i", 0.3354, 0, 0.1737]]}}, "notes_on_the_results": {"notes": ["Another structure of this formula, one from Alexandria in space group Cmmm, lies 1 meV per atom below the crystal, which counts as a tie, and has nearly the same volume.", "No lower state came from starting with parallel or opposed spins."]}, "run_times": {"relaxation_and_ground_state": ["The learned potential PET-MAD, first guess at the structure, which DFT may not use (6 atoms): 13 s on 4 vCPUs (AMD EPYC).", "r²SCAN single point, 9 runs (6 atoms): from 9 s (135 k-points, spin-polarised) to 24 s (1,280 k-points) on 4 vCPUs (AMD EPYC), summing to 2.2 min.", "r²SCAN single point, 4 runs (12 atoms, spin-polarised, light settings): from 6 s (225 k-points) to 14 s (240 k-points) on 16 vCPUs (AMD EPYC), summing to 41 s.", "r²SCAN relaxation, 2 runs (6 atoms): 8 s (480 k-points, 8 steps) and 17 s (1,280 k-points, 5 steps) on 16 vCPUs (AMD EPYC).", "r²SCAN single point with band energies (6 atoms, 672 k-points, bands at 854 k-points): 14 s on 16 vCPUs (AMD EPYC).", "r²SCAN single point with density of states (6 atoms, 288 k-points, 2,304-point k-mesh for the density of states): 10 s on 16 vCPUs (AMD EPYC).", "r²SCAN+SOC single point with density of states (6 atoms, 288 k-points, 2,304-point k-mesh for the density of states): 30 s on 16 vCPUs (AMD EPYC).", "Together these used 42 vCPU-minutes."]}}